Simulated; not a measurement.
{"formula": "Sr2Au2Pb", "space_group": "Cmmm", "property": "relaxed structure and formation energy", "method": {"name": "r²SCAN", "program": "dft", "known_error": "On alloys and other crystals with few anions or none in our tests, it missed measured formation enthalpies by 0.05 eV per atom and volumes by 1.5% on average. Its competing phases and elements may have used any of our builds. Put on one zero, their energies agreed within 0.13 meV per atom in nine of ten, but about one magnetic run in fifty ended in another state."}, "notes": ["A learned potential took the relaxation's first steps, and DFT finished it. No distortion of lower symmetry was looked for, except any that an order of spins or orbitals brings, so the crystal may be unstable against one.", "The values with spin–orbit coupling rest on a further run, with no atom moved. All the others leave it out.", "The hull is built from a list of measured and predicted phases of these elements, in the same method. Most of those were relaxed by a learned potential and then loosely by DFT, which in a few left the potential's cell as it was.", "In our tests the cohesive energies of 22 transition metals missed by 0.4 eV per atom on average, and a compound carries its elements' errors in proportion.", "Without spin–orbit coupling, which lowers free atoms of Tl, Pb, Bi and Po, the cohesive energy is too high.", "The states at the Fermi level are averaged over about 0.1 eV.", "The formation energy is relative to fcc Sr (ferromagnetic in r²SCAN, unlike the real metal; the moments lower that metal by about 8 meV per Sr atom), fcc Au and fcc Pb."], "caution": "Some of these results are doubtful; see the notes after them.", "values": {"formation_energy_eV_per_atom": -0.766, "energy_above_hull_meV_per_atom": 0, "cohesive_energy_eV_per_atom": 3.42, "band_gap_eV": 0.0, "states_at_fermi_level_per_eV_per_atom": 0.48, "unenhanced_sommerfeld_coefficient_mJ_per_K2_per_mol_of_atoms": 1.12, "density_g_per_cm3": 9.01, "volume_Å3_per_atom": 28.62, "magnetic_order": "none", "formation_energy_with_spin_orbit_eV_per_atom": -0.771, "band_gap_with_spin_orbit_eV": 0.0, "states_at_fermi_level_with_spin_orbit_per_eV_per_atom": 0.46, "dimensions_of_bonding": 3, "is_polar": false, "nearest_neighbours_Å": {"Au–Au": 2.81, "Au–Pb": 3.1, "Sr–Au": 3.22}, "neighbours": {"Sr": "6 Au (4 at 3.22 and 2 at 3.35 Å), 4 Pb at 3.65 Å and 3 Sr (2 at 3.98 and 1 at 4.06 Å)", "Au": "2 Au at 2.81 Å (110° apart), 1 Pb at 3.10 Å and 6 Sr (4 at 3.22 and 2 at 3.35 Å)", "Pb": "2 Au at 3.10 Å (180° apart) and 8 Sr at 3.65 Å"}, "shortest_distances_of_other_pairs_Å": {"Pb–Pb": 3.98}, "lowest_mixture_of_other_formulas": [{"formula": "SrAu2", "space_group": "Imma", "share_of_atoms": 0.6, "formation_energy_eV_per_atom": -0.793, "structure_is_from": "the Materials Project"}, {"formula": "SrPb", "space_group": "Cmcm", "share_of_atoms": 0.4, "formation_energy_eV_per_atom": -0.723, "structure_is_from": "the Materials Project"}], "energy_above_that_mixture_meV_per_atom": -1}, "structure": {"cell": {"a": 4.596, "b": 15.652, "c": 3.979}, "sites": [["Sr", "4i", 0, 0.1297, 0], ["Au", "4j", 0, 0.3019, 0.5], ["Pb", "2c", 0.5, 0, 0.5]], "relaxed_in": "r²SCAN", "before_relaxation": {"source": "a guess, made by putting other elements into another crystal's structure, and relaxing or resizing it with learned potentials", "space_group": "Cmmm", "cell": {"a": 4.754, "b": 15.446, "c": 3.883}, "sites": [["Sr", "4i", 0, 0.129, 0], ["Au", "4j", 0, 0.3016, 0.5], ["Pb", "2c", 0.5, 0, 0.5]]}}, "notes_on_the_results": {"notes": ["Learned potentials relaxed some other structures of this formula and put them higher, and DFT didn't calculate them, so one may still be lower. The nearest is in space group P4/mbm, and is estimated to lie about 5 meV per atom higher.", "The relaxed crystal is itself among the listed phases, one built by analogy with a form of Sr₂PbGe₂.", "No lower state came from starting with parallel or opposed spins."]}, "run_times": {"relaxation_and_ground_state": ["The learned potential PET-MAD, first guess at the structure, which DFT may not use (5 atoms): 14 s on 4 vCPUs (AMD EPYC).", "r²SCAN single point, 9 runs: from 10 s (5 atoms, 64 k-points, spin-polarised) to 35 s (10 atoms, 144 k-points, spin-polarised, light settings) on 4 vCPUs (Intel Xeon), summing to 2.8 min.", "r²SCAN single point, 2 runs (10 atoms, spin-polarised, light settings): 7 s (144 k-points) and 19 s (120 k-points) on 16 vCPUs.", "r²SCAN relaxation (5 atoms, 280 k-points, 5 steps): 21 s on 4 vCPUs (Intel Xeon).", "r²SCAN relaxation (5 atoms, 640 k-points, 5 steps): 14 s on 16 vCPUs (Intel Xeon).", "r²SCAN single point with band energies (5 atoms, 320 k-points, bands at 286 k-points): 11 s on 16 vCPUs (Intel Xeon).", "r²SCAN single point with density of states (5 atoms, 160 k-points, 1,280-point k-mesh for the density of states): 17 s on 4 vCPUs (Intel Xeon).", "r²SCAN+SOC single point with density of states (5 atoms, 160 k-points, 1,280-point k-mesh for the density of states): 22 s on 16 vCPUs (Intel Xeon).", "Together these used 34 vCPU-minutes."]}}